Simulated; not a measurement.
{"formula": "LiScVF6", "space_group": "P4_2nm", "property": "magnetic ordering temperature, exchange couplings and magnons", "method": {"name": "r²SCAN+U (U = 1 eV on V) fit to collinear orders' energies, with a classical Monte Carlo", "program": "The DFT code and UppASD 6.0.2", "known_error": "On oxides and fluorides with a U it was mostly too low, and came within a quarter of the measured ordering temperature for 7 of 9 in our first test but only 1 of 11 in a second, where it gave 0.1 to 2 times the measured one, and it was far too high for a ferromagnetic iodide."}, "notes": ["These values belong to the calculated collinear order, which may well not be the real one, and another order would have others.", "The couplings are from the energies of collinear orders, with the relaxed crystal held. 14 runs were made, in cells of up to 36 atoms. The k-meshes have 24 to 75 points.", "The Curie–Weiss temperature is much rougher than an ordering temperature, and can have the wrong sign where couplings compete.", "A coupling's neighbours are the number of such pairs that an atom of its first site has, on average.", "With the same couplings, quantum spins S would have mean-field and Curie–Weiss temperatures (S + 1)/S times as large as these classical ones.", "With a U the couplings and magnons may still be too strong. Classical spins order too low, which can hide that in the temperature.", "The remaining notes are on the crystal's structure and ground state.", "In our tests on five chlorides and bromides, the gap in r²SCAN with a U was up to 1.5 eV too narrow. We have tested no fluoride, whose gap may be several eV too narrow.", "r²SCAN+U can choose the wrong magnetic order, or give one to a crystal that really has none."], "caution": "Some of these results are doubtful; see the notes after them.", "structure": {"cell": {"a": 4.771, "c": 9.406}, "sites": [["Li", "2a", 0, 0, 0], ["Sc", "2a", 0, 0, 0.3343], ["V", "2a", 0, 0, 0.6684], ["F", "4c", 0.1934, 0.1934, 0.1706], ["F", "4c", 0.1985, 0.1985, 0.4963], ["F", "4c", 0.2001, 0.2001, 0.8364]], "relaxed_in": "r²SCAN+U (U = 1 eV on V)", "starting_structure": "a calculated one from the Alexandria database"}, "values": {"curie_temperature_K": 0.35, "mean_field_temperature_K": 0.83, "curie_weiss_temperature_K": 0.83, "model_keeps_the_order": true, "magnon_bandwidth_meV": 0.36, "mean_spins_with_what_they_induce_μB": {"V": 3.0}, "chief_couplings": [{"pair": "V–V", "distance_Å": 4.77, "neighbours": 4, "J_meV": 0.06}, {"pair": "V–V", "distance_Å": 5.79, "neighbours": 4, "J_meV": 0.01}, {"pair": "V–V", "distance_Å": 5.79, "neighbours": 4, "J_meV": 0.0}, {"pair": "V–V", "distance_Å": 6.75, "neighbours": 2, "J_meV": -0.02}, {"pair": "V–V", "distance_Å": 9.41, "neighbours": 2, "J_meV": 0.0}]}, "ground_state": {"method": "r²SCAN+U", "program": "dft", "energy_above_hull_meV_per_atom": 10, "magnetic_order": "ferromagnetic", "kind_of_order_is_decided_in_this_method": false}, "notes_on_the_results": {"notes": ["They are fitted to E = −Σ J e·e over pairs of unit vectors, so a positive J favours parallel spins. There are 5 couplings, out to 9.4 Å, which take in those of longer bonds. The fit has no separate term for 3 bonds within that reach, the shortest at 6.75 Å, so their couplings are either missing or taken in by others. The fit misses the energies by 0.00 meV per spin, where those energies span 0.27 meV per spin.", "All of one atom's couplings add up to: V +0.21 meV.", "In the model this order is stable against every small turn, so no spiral, canting or other order lies lower.", "In one direction its order has next to no stiffness, since its layers or chains are hardly coupled or since couplings cancel, and a lone layer or chain of such spins never quite orders. So the Monte Carlo's figure is only an estimate: the temperature at which the order spreads across the finite sample that was simulated, or across one of its layers. Whether and where the real crystal orders would depend on its anisotropy and on quantum fluctuations, which are left out.", "The magnons are from linear spin-wave theory without anisotropy, and the long waves' energy doesn't go as the square of their wavevector, so no stiffness is given for them.", "The remaining notes are on the crystal's structure and ground state.", "The crystal lies 10 meV per atom above another structure of this formula, one built by analogy with a form of LiMnVF₆, in space group P321.", "The magnetic order is undecided, since the lowest states are too close to rank with confidence.", "The gap depends on the order: in r²SCAN+U and on the same k-points, another state, with opposed spins and no net moment, has a gap that is 0.06 eV wider."]}, "run_times": {"this_property": ["r²SCAN+U single point, 9 runs (spin-polarised): from 23 s (18 atoms, 75 k-points) to 86 s (36 atoms, 32 k-points) on 4 vCPUs (Intel Xeon), summing to 7.2 min.", "r²SCAN+U single point, 5 runs (36 atoms, spin-polarised): from 21 s to 28 s (both of those: 32 k-points) on 16 vCPUs (Intel Xeon), summing to 2.0 min.", "UppASD, classical Heisenberg Monte Carlo temperature scan with the model's ground state and spin waves (2 spins and 16 couplings per cell, supercells of some thousands of spins): 30 s on 16 vCPUs (AMD EPYC).", "Together these used 68 vCPU-minutes."]}}